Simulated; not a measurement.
{"formula": "Na3Fe(PO4)2", "space_group": "C2/c", "property": "Bader charges", "method": {"name": "r²SCAN+U (U = 2.5 eV on Fe), with Bader's analysis of the density", "program": "our DFT code", "known_error": "In our tests on over 100 crystals, our DFT code's and VASP's mean charges of an element differed by 0.01 e in the median, and by about 0.3 e at most, in perchlorates, where our DFT code's match a calculation with all the electrons."}, "notes": ["Sites are numbered by element in the order of the structure's list, and are given only where an element's atoms differ by 0.05 e or more.", "A Bader charge is not an oxidation state: in a salt it's usually smaller, and in an alloy it also counts how the atoms share the space.", "Our own script averages the atoms' charges, and gives any maximum of the density on a bond between two like atoms of a non-metal or metalloid to those atoms.", "The remaining notes are on the crystal's structure and ground state.", "In our tests on oxides, the gap in r²SCAN with a U missed measured ones by 0.5 eV on average, and was about as often too wide as too narrow.", "r²SCAN+U can choose the wrong magnetic order, or give one to a crystal that really has none."], "structure": {"cell": {"a": 9.087, "b": 5.032, "c": 13.806, "beta": 91.54}, "sites": [["Na", "4e", 0, 0.0514, 0.25], ["Na", "8f", 0.1694, 0.4554, 0.633], ["Fe", "4a", 0, 0, 0], ["P", "8f", 0.1692, 0.4782, 0.8865], ["O", "8f", 0.0759, 0.2185, 0.8839], ["O", "8f", 0.1105, 0.3298, 0.4634], ["O", "8f", 0.1669, 0.3851, 0.2888], ["O", "8f", 0.1698, 0.1029, 0.0858]], "relaxed_in": "r²SCAN+U (U = 2.5 eV on Fe)", "starting_structure": "a calculated one from the Materials Project"}, "values": {"mean_charges_e": {"Na": 0.89, "Fe": 2.04, "P": 3.86, "O": -1.56}, "charges_of_unlike_sites_e": {"O1": -1.55, "O2": -1.54, "O3": -1.6, "O4": -1.54}, "mean_basin_volumes_Å3": {"Na": 8.3, "Fe": 7.6, "P": 2.8, "O": 15.0}}, "ground_state": {"method": "r²SCAN+U", "program": "our DFT code", "energy_above_hull_meV_per_atom": 0, "magnetic_order": "antiferromagnetic"}, "run_times": {"this_property": ["Our DFT code, r²SCAN+U single point with Bader charges (56 atoms, 60 k-points, spin-polarised): 76 s on 16 vCPUs (AMD EPYC)."]}}